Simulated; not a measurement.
{"formula": "KCrP2Se4S3", "space_group": "C2", "property": "orbital make-up of the electronic states", "method": {"name": "r²SCAN+rVV10, with Löwdin's projections of the states", "program": "our DFT code", "known_error": "In our tests on 61 crystals, our DFT code and VASP agreed within 0.05 eV on a centre and 1 point on a share nine times in ten, but another choice of orbitals often changes a share by 10 to 60% of itself, and typically moves a centre by 0.1 eV, or by 0.3 for an early metal's d and 0.7 for a metal's p."}, "notes": ["Our DFT code projects the states on free atoms' orbitals, made orthogonal by Löwdin's method, and our own script averages over energy, so counts and shares are approximate.", "A shell's centre is the mean energy of the middle 80% of its filled states, over all its element's atoms, and its marks are the means around their 10% and 90% points. Its count includes its share of the bonds, so a formally empty shell has one too.", "Energies are from the valence-band top, and states are counted down to −17 eV. A shell may have gaps between its marks, so its centre is a mean and needn't be a level. Weight in a distant band can pull a mark far out, and the centre too.", "The shares of the highest filled and the lowest empty state are means over any states that are degenerate with them. Those within 0.3 eV can differ, since a flatter band nearby can outweigh that state.", "The rest of the states lies in shells that aren't named, such as most elements' outer s, or in no orbital, as between the atoms. Most metals' empty p shells aren't projected on, so their neighbours' counts and shares take in part of that weight.", "These states are calculated without spin–orbit coupling, which would split Se 4p.", "The remaining notes are on the crystal's structure and ground state.", "Without a U, the gap in r²SCAN+rVV10 of a compound with moments on an open d shell can be several times too narrow.", "r²SCAN+rVV10 can choose the wrong magnetic order, or give one to a crystal that really has none."], "caution": "The crystal's structure or ground state is in some doubt; see the notes after the results.", "structure": {"cell": {"a": 8.712, "b": 9.998, "c": 6.431, "beta": 100.06}, "sites": [["K", "2a", 0, 0, 0], ["Cr", "2b", 0, 0.4725, 0.5], ["P", "4c", 0.2032, 0.8225, 0.5773], ["Se", "4c", 0.1521, 0.6453, 0.7495], ["Se", "4c", 0.1864, 0.2985, 0.6995], ["S", "2b", 0, 0.947, 0.5], ["S", "4c", 0.1576, 0.4499, 0.2303]], "relaxed_in": "r²SCAN+rVV10", "starting_structure": "a calculated one from the Open Quantum Materials Database"}, "values": {"filled_shells": {"K 3p": {"electrons_per_atom": 6.0, "centre_eV": -13.39, "lower_mark_eV": -13.5, "upper_mark_eV": -13.2}, "Cr 3d": {"electrons_per_atom": 4.7, "centre_eV": -1.76, "lower_mark_eV": -4.4, "upper_mark_eV": -0.4}, "P 3p": {"electrons_per_atom": 2.9, "centre_eV": null, "lower_mark_eV": null, "upper_mark_eV": -3.5}, "Se 4p": {"electrons_per_atom": 4.5, "centre_eV": -2.12, "lower_mark_eV": -5.7, "upper_mark_eV": -0.4}, "S 3p": {"electrons_per_atom": 4.5, "centre_eV": -3.0, "lower_mark_eV": -6.7, "upper_mark_eV": -0.7}}, "shares_within_0.3_eV_of_the_valence_band_top_percent": {"Se 4p": 59, "S 3p": 21, "Cr 3d": 17, "P 3p": 1, "the rest": 3}, "shares_within_0.3_eV_of_the_conduction_band_bottom_percent": {"Cr 3d": 44, "Se 4p": 26, "S 3p": 12, "P 3p": 5, "the rest": 13}, "shares_of_the_highest_filled_state_percent": {"Se 4p": 57, "S 3p": 27, "Cr 3d": 14, "the rest": 2}, "shares_of_the_lowest_empty_state_percent": {"Cr 3d": 48, "Se 4p": 32, "S 3p": 6, "P 3p": 5, "the rest": 9}}, "ground_state": {"method": "r²SCAN+rVV10", "program": "our DFT code", "energy_above_hull_meV_per_atom": 4, "magnetic_order": "antiferromagnetic"}, "notes_on_the_results": {"notes": ["Part of P 3p lies far down, among the s bands, which pull its lower mark down to −13.2 eV, and can pull its centre too, which comes out at −7.24 eV, so neither is given as a value.", "The highest energy at which K 3p holds most of the states is −13.22 eV, with no empty range between that and the next filled states.", "The remaining notes are on the crystal's structure and ground state.", "The crystal's relaxation moved far from the starting structure."]}, "run_times": {"this_property": ["Our DFT code, r²SCAN+rVV10 single point with density of states (22 atoms, 36 k-points, 378-point k-mesh for the density of states, spin-polarised): 3.6 min on 16 vCPUs (Intel Xeon)."]}}